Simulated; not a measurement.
{"formula": "MoRh2Cu", "space_group": "Pmmn", "property": "Bader charges", "method": {"name": "r²SCAN, with Bader's analysis of the density", "program": "our DFT code", "known_error": "In our tests on over 100 crystals, our DFT code's and VASP's mean charges of an element differed by 0.01 e in the median, and by about 0.3 e at most, in perchlorates, where our DFT code's match a calculation with all the electrons."}, "notes": ["A Bader charge is not an oxidation state: in a salt it's usually smaller, and in an alloy it also counts how the atoms share the space.", "Our own script averages the atoms' charges, and gives any maximum of the density on a bond between two like atoms of a non-metal or metalloid to those atoms.", "Electrons between the atoms, as in an electride, count as an atom's unless the density has a maximum there."], "structure": {"origin_choice": 2, "cell": {"a": 4.324, "b": 5.44, "c": 4.616}, "sites": [["Mo", "2a", 0.25, 0.25, 0.1614], ["Rh", "4e", 0.25, 0.0022, 0.6819], ["Cu", "2b", 0.25, 0.75, 0.178]], "relaxed_in": "r²SCAN", "starting_structure": "a calculated one from the Alexandria database"}, "values": {"mean_charges_e": {"Mo": 0.97, "Rh": -0.49, "Cu": 0.0}, "mean_basin_volumes_Å3": {"Mo": 12.9, "Rh": 15.3, "Cu": 10.9}}, "ground_state": {"method": "r²SCAN", "program": "our DFT code", "energy_above_hull_meV_per_atom": 43, "magnetic_order": "none"}, "run_times": {"this_property": ["Our DFT code, r²SCAN single point with Bader charges (8 atoms, 864 k-points): 37 s on 4 vCPUs (AMD EPYC)."]}}